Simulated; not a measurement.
{"formula": "MgS", "space_group": "R3m", "property": "band gap", "method": {"name": "HSE06, without phonons or spin–orbit coupling, but for the values that name the coupling", "program": "dft"}, "structure": {"cell": {"a": 4.011, "c": 58.633}, "sites": [["Mg", "3a", 0, 0, 0], ["Mg", "3a", 0, 0, 0.111], ["Mg", "3a", 0, 0, 0.222], ["Mg", "3a", 0, 0, 0.389], ["Mg", "3a", 0, 0, 0.611], ["Mg", "3a", 0, 0, 0.8334], ["S", "3a", 0, 0, 0.0419], ["S", "3a", 0, 0, 0.1529], ["S", "3a", 0, 0, 0.2639], ["S", "3a", 0, 0, 0.4308], ["S", "3a", 0, 0, 0.6529], ["S", "3a", 0, 0, 0.8751]], "relaxed_in": "r²SCAN", "starting_structure": "a calculated one from the Alexandria database"}, "values": {"band_gap_eV": 4.53, "gap_type": "direct", "valence_top_at": "Γ", "conduction_bottom_at": "Γ", "least_direct_gap_eV": 4.53, "band_gap_with_spin_orbit_eV": 4.51}, "ground_state": {"method": "r²SCAN", "program": "dft", "energy_above_hull_meV_per_atom": 29, "band_gap_eV": 4.14, "magnetic_order": "none"}, "notes_on_the_results": {"notes": ["The gap with spin–orbit coupling is HSE06's, less the 0.02 eV that the coupling takes from the gap in r²SCAN on this structure.", "The remaining notes are on the crystal's structure and ground state.", "The crystal lies 29 meV per atom above another structure of this formula, a measured one (COD 9008672) in space group Fm-3m."], "on_the_method": {"known_error": "In our tests on crystals other than halides to which it gave 4 to 6 eV, HSE06 missed 14 measured band gaps by 0.4 eV on average, nearly always too narrow, and 28 edges of absorption by as much, either way."}}, "run_times": {"this_property": ["HSE06 single point with band energies (12 atoms, 25 k-points, bands at 3 k-points): 23 s on 16 vCPUs (AMD EPYC).", "r²SCAN+SOC single point with band energies (12 atoms, 49 k-points, with a search for the band edges over many further k-points): 19 s on 16 vCPUs (AMD EPYC).", "Together these used 11 vCPU-minutes.", "Of these, the runs added for a study of the band edges with spin–orbit coupling (methods run: r²SCAN+SOC) used 5.1 vCPU-minutes.", "A calculation may also rest on runs that weren't added for it."]}}